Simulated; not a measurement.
{"subject": "A step of wet etching: the Si–N bond of Si(NH₂)₃–N(SiH₃)₂, attacked in water by HO₂⁻, keeping its O–O bond, with 3 further water molecules", "context": "The cluster is a free molecule that stands for one site of silicon nitride, with no lattice to hold it. The etchant is met in the SC-1 clean. Clusters and etchants are crossed systematically, so this needn't be a workable etch, and one step's rate isn't a film's etch rate.", "cluster_smiles": "N[Si:1](N)(N)[N:2]([SiH3])[SiH3]", "etchant_smiles": "[O-:3]O", "numbered_atoms": "1 is the centre, 2 leaves it, and 3 or an atom like it attacks. Protons on N, O, S and halogens are free to move, so the names are of the starting forms.", "total_charge": -1, "method": {"search": "A learned potential (OrbMol-v2), with a correction for the solvent that we fitted to DFT, searched at random for the complexes, intermediates and saddles, with protons passing directly or by way of the other molecules. It kept only paths on which the named etchant breaks the named bond, though a water may bind the centre too, and which leave the cluster's other bonds whole. So an attack by another of the molecules, on another bond or on a capping group may be faster. Most of that search ran on a quicker network that we taught to copy the potential, which then refined the lowest. All structures are closed shells, so no path by way of radicals, or of the solid's own electrons and holes, was searched.", "structures_and_vibrations": "B3LYP-D4 in PySCF, in a C-PCM continuum of water with SMD's radii (but at least 2 Å for metals), then converged the lowest candidates, followed each saddle downhill to both its ends by relaxations in short steps, and gave the vibrations, by differences of its forces. Its basis is def2-SVP on H to F, and def2-TZVP on heavier atoms without the main groups' f functions, with diffuse functions on N, chalcogens and halogens. Every structure, vibration and energy here is from DFT or beyond. ", "energies": "Final energies are single points by PySCF, in the def2-TZVPD basis with density fitting, in SMD's continuum of water at 25 °C, with SMD18's radii for Br and I and at least 2 Å for each metal. Elements past Kr have def2's scalar-relativistic core potentials, and there is no other relativity, no spin–orbit coupling and no counterpoise correction. The second continuum is C-PCM, with 1.2 times the van der Waals radii (1.32 Å for H, and at least 2.4 Å for metals) and no surface tensions. The values in a vacuum are on the same structures. There most ions with two or more negative charges don't bind their last electrons, which only the basis holds in. CCSD(T) is a composite estimate of its basis limit in a vacuum, with ωB97M-V's solvation energy added: Hartree–Fock in quadruple zeta, MP2's correlation extrapolated from triple and quadruple zeta (both by PySCF), and Psi4's DLPNO-CCSD(T) less its local MP2 in triple zeta, with its normal cut-offs, but for a tight one on pairs and looser ones on triples. The bases are jun-cc-pV(n+d)Z for H, B to F and Al to Cl, cc-pwCVnZ for the d block, and aug-cc-pwCVnZ less its highest diffuse shell for the heavier p block, with core potentials from Cu on. The d block's outer cores and the heavier p block's d shells are correlated, and other cores are frozen. On 14 small reactions of ours, the local approximation was 0.014 eV (0.6% of their mean size) from canonical CCSD(T) on average, and at most 0.04 eV (3%), and bound every complex a little too weakly.", "charges_and_bond_orders": "Charges, Wiberg's bond orders (both in intrinsic atomic orbitals) and frontier levels are ωB97M-V's in SMD. Atoms are numbered by their lines in that point's own structure, and angles are in degrees.", "free_energies": "A free energy adds to each method's energy the zero-point and thermal terms of a rigid rotor and harmonic oscillator, with Grimme's free-rotor entropy for soft modes, at 1 mol/L. Each state is the lowest arrangement that was found for it, with no symmetry number or entropy of conformers, so values are for one bond. Changes of conformer and of hydrogen bonds, the moves of protons away from an intermediate's centre or within the reactants' and products' complexes, and a metal's uptake of water are all taken to be fast.", "barriers_and_rates": "The barrier is the largest rise in free energy along the path, from the separate reactants, their complex, or any intermediate that is reached before that rise's top. B3LYP-D4, with estimated thermal terms, judges which minima off the path are so reached. But where such a minimum seemed deep enough to raise the barrier, and its way in lay within about 30 kJ/mol of that top, ωB97M-V at 25 °C settles it for all methods. Every method's barrier is along the path that is lowest by ωB97M-V, which needn't be its own lowest. Rates are Eyring's, with no tunnelling or recrossing. The continuum is that of pure water at 25 °C at every temperature, which is a rough stand-in for a hot or concentrated bath, and its own entropy is counted in the energy. Bringing molecules together costs a gas's entropy here, so a barrier from the separate reactants probably grows too fast with temperature, by roughly 15 kJ/mol in 100 K, and these rates give no reliable activation energy."}, "known_errors": "These calculations missed their check against measurements, in every method. On 31 measured rates of molecules in water, ωB97M-V's barriers are 13 kJ/mol (17%) off on average, which is over a hundredfold in rate. It orders 49 of 53 clearly different pairs of molecules' rates rightly, but its differences are about as far off as the measured ones are large. Against 19 etch rates of Si, Ge and their compounds, each taken as one site's barrier, it's 27 kJ/mol (30%) off, and orders only 16 of 21 clear pairs rightly, so it doesn't predict selectivities. Its 22 activation energies are 30 kJ/mol (51%) too low on average. No molecule tested an oxidation, fluoride's attack on Si, or any bond of Si or Ge but Si–O, and nothing tested HfO₂, ZrO₂, a low-k film or any III–V compound but AlN. For Si–N bonds, ωB97M-V's barriers are 38 kJ/mol (40%) too low on average against six etch rates of silicon nitride, and they wrongly make it faster than silica in dilute HF. In our own tests, three new searches in place of the one, with an earlier and less thorough way of following them up, moved 102 barriers by 4 kJ/mol (6%) on average, 13 of them by over 10, and by at most 26. Converging and vibrating the structures again in a triple-zeta basis on every atom moved 21 smaller cases' barriers by 1.2 kJ/mol (1.4%) on average, and by at most 4. The forces leave out the grid's response. Adding it, on a finer grid, moved 34 structures' free energies by 0.3 kJ/mol on average (0.4% of a typical barrier), and by at most 3.", "separate_reactants": {"about": "The zero of every level is the cluster alone at 1 mol/L, and the etchant together with its waters at 1 mol/L, each in the continuum. The etchant's waters are arranged as in a further search, for forms with fewer hydrogen bonds, whose softer vibrations lower the free energy. ", "cluster": {"centre": "Si2", "centre's_charge": 1.73, "centre's_neighbours": [{"atoms": "Si2–N5", "group": "N(Si)(Si), which leaves", "length_ang": 1.753, "bond_order": 0.69, "charge": -1.33, "hydrogen_bonds_accepted": 0}, {"atoms": "Si2–N1", "group": "NH₂", "length_ang": 1.714, "bond_order": 0.82, "charge": -1.05, "hydrogen_bonds_accepted": 0, "angle_from_the_leaving_atom": 118}, {"atoms": "Si2–N3", "group": "NH₂", "length_ang": 1.719, "bond_order": 0.8, "charge": -1.04, "hydrogen_bonds_accepted": 0, "angle_from_the_leaving_atom": 104}, {"atoms": "Si2–N4", "group": "NH₂", "length_ang": 1.718, "bond_order": 0.8, "charge": -1.04, "hydrogen_bonds_accepted": 0, "angle_from_the_leaving_atom": 104}], "highest_filled_eV": -9.353, "lowest_empty_eV": 0.843}, "etchant_with_its_waters": {"molecules": "HO₂⁻ + 3 H₂O", "highest_filled_eV": -8.871, "imaginary_modes_counted_as_real_per_cm": ["54i"]}}, "mechanism": "associative: the centre takes a new group, and the bond breaks afterwards", "lowest_path_found": [{"point": "the reactants' complex", "molecules": "Si₃H₁₂N₄ + HO₂⁻ + 3 H₂O", "free_energy_at_25_C_kJ_per_mol": {"ωB97M-V": 33.5, "PBE0-D3(BJ)": 25.8, "r²SCAN-D4": 24.2, "LC-ωPBE-D3(BJ)": 34.8, "ωB97M-V in C-PCM": 41.4}, "energy_without_thermal_terms_by_ωB97M-V_kJ_per_mol": -42.3, "centre": "Si2", "centre's_charge": 1.74, "centre's_neighbours": [{"atoms": "Si2–N5", "group": "N(Si)(Si), which leaves", "length_ang": 1.746, "bond_order": 0.72, "charge": -1.33, "hydrogen_bonds_accepted": 0}, {"atoms": "Si2–N1", "group": "NH₂", "length_ang": 1.716, "bond_order": 0.81, "charge": -1.02, "hydrogen_bonds_accepted": 1, "angle_from_the_leaving_atom": 106}, {"atoms": "Si2–N3", "group": "NH₂", "length_ang": 1.73, "bond_order": 0.78, "charge": -1.01, "hydrogen_bonds_accepted": 1, "angle_from_the_leaving_atom": 116}, {"atoms": "Si2–N4", "group": "NH₂", "length_ang": 1.728, "bond_order": 0.78, "charge": -1.02, "hydrogen_bonds_accepted": 1, "angle_from_the_leaving_atom": 111}]}, {"point": "saddle 1", "what": "Between the two ends of its descents, Si2–O8 forms.", "unstable_mode_per_cm": "117i", "that_mode_mostly_changes": ["Si2–O8"], "free_energy_at_25_C_kJ_per_mol": {"ωB97M-V": 54.5, "PBE0-D3(BJ)": 54.6, "r²SCAN-D4": 48.5, "LC-ωPBE-D3(BJ)": 58.1, "ωB97M-V in C-PCM": 55.4}, "energy_without_thermal_terms_by_ωB97M-V_kJ_per_mol": -22.9, "centre": "Si2", "centre's_charge": 1.7, "centre's_neighbours": [{"atoms": "Si2–N5", "group": "N(Si)(Si), which leaves", "length_ang": 1.805, "bond_order": 0.63, "charge": -1.33, "hydrogen_bonds_accepted": 0}, {"atoms": "Si2–N1", "group": "NH₂", "length_ang": 1.737, "bond_order": 0.77, "charge": -1.0, "hydrogen_bonds_accepted": 1, "angle_from_the_leaving_atom": 99}, {"atoms": "Si2–N3", "group": "NH₂", "length_ang": 1.72, "bond_order": 0.81, "charge": -1.02, "hydrogen_bonds_accepted": 0, "angle_from_the_leaving_atom": 98}, {"atoms": "Si2–N4", "group": "NH₂", "length_ang": 1.756, "bond_order": 0.71, "charge": -1.01, "hydrogen_bonds_accepted": 1, "angle_from_the_leaving_atom": 104}, {"atoms": "Si2–O8", "group": "O(O)", "length_ang": 2.357, "bond_order": 0.2, "charge": -0.53, "hydrogen_bonds_accepted": 2, "angle_from_the_leaving_atom": 175}]}, {"point": "intermediate 1", "what": "an adduct", "molecules": "Si₃H₁₃N₄O₂⁻ + 3 H₂O", "free_energy_at_25_C_kJ_per_mol": {"ωB97M-V": 47.7, "PBE0-D3(BJ)": 44.6, "r²SCAN-D4": 38.2, "LC-ωPBE-D3(BJ)": 52.5, "ωB97M-V in C-PCM": 47.7}, "energy_without_thermal_terms_by_ωB97M-V_kJ_per_mol": -44.1, "centre": "Si2", "centre's_charge": 1.69, "centre's_neighbours": [{"atoms": "Si2–N5", "group": "N(Si)(Si), which leaves", "length_ang": 1.797, "bond_order": 0.65, "charge": -1.32, "hydrogen_bonds_accepted": 0}, {"atoms": "Si2–N1", "group": "NH₂", "length_ang": 1.77, "bond_order": 0.72, "charge": -0.99, "hydrogen_bonds_accepted": 1, "angle_from_the_leaving_atom": 116}, {"atoms": "Si2–N3", "group": "NH₂", "length_ang": 1.758, "bond_order": 0.75, "charge": -0.99, "hydrogen_bonds_accepted": 1, "angle_from_the_leaving_atom": 118}, {"atoms": "Si2–N4", "group": "NH₂", "length_ang": 1.844, "bond_order": 0.6, "charge": -0.98, "hydrogen_bonds_accepted": 1, "angle_from_the_leaving_atom": 98}, {"atoms": "Si2–O9", "group": "O(O)", "length_ang": 1.91, "bond_order": 0.42, "charge": -0.57, "hydrogen_bonds_accepted": 0, "angle_from_the_leaving_atom": 89}]}, {"point": "saddle 2", "what": "Between the two ends of its descents, Si2–N5 breaks and H25 moves from O8 to N5.", "unstable_mode_per_cm": "165i", "that_mode_mostly_changes": ["Si2–N5"], "free_energy_at_25_C_kJ_per_mol": {"ωB97M-V": 86.1, "PBE0-D3(BJ)": 79.5, "r²SCAN-D4": 71.1, "LC-ωPBE-D3(BJ)": 93.6, "ωB97M-V in C-PCM": 88.5}, "energy_without_thermal_terms_by_ωB97M-V_kJ_per_mol": -0.9, "centre": "Si2", "centre's_charge": 1.71, "centre's_neighbours": [{"atoms": "Si2–N5", "group": "N(Si)(Si), which leaves", "length_ang": 2.449, "bond_order": 0.23, "charge": -1.33, "hydrogen_bonds_accepted": 1}, {"atoms": "Si2–N1", "group": "NH₂", "length_ang": 1.774, "bond_order": 0.71, "charge": -1.0, "hydrogen_bonds_accepted": 1, "angle_from_the_leaving_atom": 174}, {"atoms": "Si2–N3", "group": "NH₂", "length_ang": 1.743, "bond_order": 0.76, "charge": -0.99, "hydrogen_bonds_accepted": 1, "angle_from_the_leaving_atom": 86}, {"atoms": "Si2–N4", "group": "NH₂", "length_ang": 1.733, "bond_order": 0.79, "charge": -0.99, "hydrogen_bonds_accepted": 1, "angle_from_the_leaving_atom": 82}, {"atoms": "Si2–O9", "group": "O(O)", "length_ang": 1.717, "bond_order": 0.65, "charge": -0.57, "hydrogen_bonds_accepted": 0, "angle_from_the_leaving_atom": 81}], "other_changing_bonds": [{"atoms": "N5–H25", "length_ang": 1.586, "bond_order": 0.18}, {"atoms": "O8–H25", "length_ang": 1.032, "bond_order": 0.65}]}, {"point": "the products' complex", "molecules": "SiH₈N₃O₃⁻ + Si₂H₇N + 2 H₂O", "free_energy_at_25_C_kJ_per_mol": {"ωB97M-V": -8.0, "PBE0-D3(BJ)": 1.0, "r²SCAN-D4": -18.1, "LC-ωPBE-D3(BJ)": 1.1, "ωB97M-V in C-PCM": -1.7}, "energy_without_thermal_terms_by_ωB97M-V_kJ_per_mol": -88.1, "centre": "Si2", "centre's_charge": 1.74, "centre's_neighbours": [{"atoms": "Si2–N5", "group": "NH(Si)(Si), which leaves", "length_ang": 3.85, "bond_order": 0, "charge": -1.19, "hydrogen_bonds_accepted": 0}, {"atoms": "Si2–N1", "group": "NH₃", "length_ang": 2.066, "bond_order": 0.36, "charge": -0.77, "hydrogen_bonds_accepted": 0}, {"atoms": "Si2–N3", "group": "NH₂", "length_ang": 1.735, "bond_order": 0.76, "charge": -1.03, "hydrogen_bonds_accepted": 0}, {"atoms": "Si2–N4", "group": "NH₂", "length_ang": 1.742, "bond_order": 0.78, "charge": -1.05, "hydrogen_bonds_accepted": 0}, {"atoms": "Si2–O8", "group": "O(O)", "length_ang": 1.756, "bond_order": 0.58, "charge": -0.64, "hydrogen_bonds_accepted": 0}, {"atoms": "Si2–O12", "group": "OH", "length_ang": 1.691, "bond_order": 0.68, "charge": -0.95, "hydrogen_bonds_accepted": 0}]}], "barrier": {"at_25_C_kJ_per_mol": {"ωB97M-V": 86.1, "PBE0-D3(BJ)": 79.5, "r²SCAN-D4": 71.1, "LC-ωPBE-D3(BJ)": 93.6, "ωB97M-V in C-PCM": 88.5}, "range_over_the_methods_kJ_per_mol": 22.5, "that_range_as_percent_of_ωB97M-V's_barrier": 26, "by_ωB97M-V_it_runs": "from the separate reactants to saddle 2", "its_parts_by_ωB97M-V_kJ_per_mol": {"energy_in_a_vacuum": -65.1, "the_continuum": 64.2, "zero_point_energy": 20.3, "thermal_enthalpy": -9.2, "minus_T_times_entropy": 75.9}, "the_same_rise_by_the_structures'_B3LYP-D4_kJ_per_mol": 95.8}, "rates": [{"celsius": 25, "barrier_by_ωB97M-V_kJ_per_mol": 86.1, "log10_of_the_rate_per_second_with_1_mol_per_L_of_etchant": {"ωB97M-V": -2.3, "PBE0-D3(BJ)": -1.1, "r²SCAN-D4": 0.3, "LC-ωPBE-D3(BJ)": -3.6, "ωB97M-V in C-PCM": -2.7}, "log10_of_the_dilute_rate_constant_from_the_separate_reactants_by_ωB97M-V_L_per_mol_s": -2.3}, {"celsius": 80, "barrier_by_ωB97M-V_kJ_per_mol": 99.6, "log10_of_the_rate_per_second_with_1_mol_per_L_of_etchant": {"ωB97M-V": -1.9, "PBE0-D3(BJ)": -0.9, "r²SCAN-D4": 0.4, "LC-ωPBE-D3(BJ)": -3.0, "ωB97M-V in C-PCM": -2.2}}], "other_minima": [{"point": "intermediate 2", "what": "an adduct", "molecules": "Si₃H₁₄N₄O + HO₂⁻ + 2 H₂O", "free_energy_at_25_C_kJ_per_mol": {"ωB97M-V": 22.4, "PBE0-D3(BJ)": 16.2, "r²SCAN-D4": 7.8, "LC-ωPBE-D3(BJ)": 18.9, "ωB97M-V in C-PCM": 43.9}, "energy_without_thermal_terms_by_ωB97M-V_kJ_per_mol": -69.5, "centre": "Si2", "centre's_charge": 1.7, "centre's_neighbours": [{"atoms": "Si2–N5", "group": "N(Si)(Si), which leaves", "length_ang": 1.777, "bond_order": 0.63, "charge": -1.34, "hydrogen_bonds_accepted": 0}, {"atoms": "Si2–N1", "group": "NH₃", "length_ang": 1.982, "bond_order": 0.43, "charge": -0.77, "hydrogen_bonds_accepted": 0, "angle_from_the_leaving_atom": 93}, {"atoms": "Si2–N3", "group": "NH₂", "length_ang": 1.74, "bond_order": 0.77, "charge": -1.01, "hydrogen_bonds_accepted": 1, "angle_from_the_leaving_atom": 116}, {"atoms": "Si2–N4", "group": "NH₃", "length_ang": 2.06, "bond_order": 0.37, "charge": -0.76, "hydrogen_bonds_accepted": 0, "angle_from_the_leaving_atom": 90}, {"atoms": "Si2–O12", "group": "O", "length_ang": 1.602, "bond_order": 0.93, "charge": -1.07, "hydrogen_bonds_accepted": 2, "angle_from_the_leaving_atom": 116}]}, {"point": "intermediate 3", "what": "an adduct", "molecules": "Si₃H₁₄N₄O + HO₂⁻ + 2 H₂O", "free_energy_at_25_C_kJ_per_mol": {"ωB97M-V": 18.0, "PBE0-D3(BJ)": 17.3, "r²SCAN-D4": 7.2, "LC-ωPBE-D3(BJ)": 22.3, "ωB97M-V in C-PCM": 22.3}, "energy_without_thermal_terms_by_ωB97M-V_kJ_per_mol": -68.0, "centre": "Si2", "centre's_charge": 1.71, "centre's_neighbours": [{"atoms": "Si2–N5", "group": "N(Si)(Si), which leaves", "length_ang": 1.826, "bond_order": 0.59, "charge": -1.33, "hydrogen_bonds_accepted": 0}, {"atoms": "Si2–N1", "group": "NH₂", "length_ang": 1.758, "bond_order": 0.74, "charge": -1.0, "hydrogen_bonds_accepted": 1, "angle_from_the_leaving_atom": 97}, {"atoms": "Si2–N3", "group": "NH₂", "length_ang": 1.723, "bond_order": 0.82, "charge": -1.02, "hydrogen_bonds_accepted": 0, "angle_from_the_leaving_atom": 96}, {"atoms": "Si2–N4", "group": "NH₃", "length_ang": 2.198, "bond_order": 0.3, "charge": -0.77, "hydrogen_bonds_accepted": 0, "angle_from_the_leaving_atom": 179}, {"atoms": "Si2–O12", "group": "OH", "length_ang": 1.672, "bond_order": 0.68, "charge": -0.92, "hydrogen_bonds_accepted": 1, "angle_from_the_leaving_atom": 96}]}], "ways_into_side_wells": [{"from": "the reactants' complex", "to": "an adduct", "point": "saddle 3", "what": "Between the two ends of its descents, Si2–O12 forms and H25 moves from O12 to O9.", "unstable_mode_per_cm": "222i", "that_mode_mostly_changes": ["O9–H25", "O12–H25", "Si2–O12"], "free_energy_at_25_C_kJ_per_mol": {"ωB97M-V": 78.7, "PBE0-D3(BJ)": 77.7, "r²SCAN-D4": 69.6, "LC-ωPBE-D3(BJ)": 82.5, "ωB97M-V in C-PCM": 84.7}, "energy_without_thermal_terms_by_ωB97M-V_kJ_per_mol": -1.0, "centre": "Si2", "centre's_charge": 1.69, "centre's_neighbours": [{"atoms": "Si2–N5", "group": "N(Si)(Si), which leaves", "length_ang": 1.762, "bond_order": 0.69, "charge": -1.32, "hydrogen_bonds_accepted": 0}, {"atoms": "Si2–N1", "group": "NH₂", "length_ang": 1.786, "bond_order": 0.69, "charge": -1.0, "hydrogen_bonds_accepted": 1, "angle_from_the_leaving_atom": 105}, {"atoms": "Si2–N3", "group": "NH₂", "length_ang": 1.722, "bond_order": 0.82, "charge": -1.03, "hydrogen_bonds_accepted": 0, "angle_from_the_leaving_atom": 115}, {"atoms": "Si2–N4", "group": "NH₂", "length_ang": 1.749, "bond_order": 0.75, "charge": -0.99, "hydrogen_bonds_accepted": 1, "angle_from_the_leaving_atom": 114}, {"atoms": "Si2–O12", "group": "OH₂", "length_ang": 2.351, "bond_order": 0.19, "charge": -0.81, "hydrogen_bonds_accepted": 0, "angle_from_the_leaving_atom": 82}], "other_changing_bonds": [{"atoms": "O9–H25", "length_ang": 1.313, "bond_order": 0.34}, {"atoms": "O12–H25", "length_ang": 1.13, "bond_order": 0.52}]}, {"from": "an adduct", "to": "intermediate 3", "point": "saddle 4", "what": "Between the two ends of its descents, H26 moves from O10 to N1.", "unstable_mode_per_cm": "1070i", "that_mode_mostly_changes": ["N1–H26", "O10–H26"], "free_energy_at_25_C_kJ_per_mol": {"ωB97M-V": 59.8, "PBE0-D3(BJ)": 52.3, "r²SCAN-D4": 42.4, "LC-ωPBE-D3(BJ)": 58.9, "ωB97M-V in C-PCM": 58.1}, "energy_without_thermal_terms_by_ωB97M-V_kJ_per_mol": -24.7, "centre": "Si2", "centre's_charge": 1.69, "centre's_neighbours": [{"atoms": "Si2–N5", "group": "N(Si)(Si), which leaves", "length_ang": 1.794, "bond_order": 0.65, "charge": -1.32, "hydrogen_bonds_accepted": 0}, {"atoms": "Si2–N1", "group": "NH₂", "length_ang": 1.923, "bond_order": 0.51, "charge": -0.88, "hydrogen_bonds_accepted": 1, "angle_from_the_leaving_atom": 96}, {"atoms": "Si2–N3", "group": "NH₂", "length_ang": 1.739, "bond_order": 0.8, "charge": -1.03, "hydrogen_bonds_accepted": 0, "angle_from_the_leaving_atom": 117}, {"atoms": "Si2–N4", "group": "NH₂", "length_ang": 1.771, "bond_order": 0.71, "charge": -0.99, "hydrogen_bonds_accepted": 1, "angle_from_the_leaving_atom": 115}, {"atoms": "Si2–O12", "group": "OH", "length_ang": 1.824, "bond_order": 0.49, "charge": -0.88, "hydrogen_bonds_accepted": 1, "angle_from_the_leaving_atom": 92}], "other_changing_bonds": [{"atoms": "N1–H26", "length_ang": 1.292, "bond_order": 0.45}, {"atoms": "O10–H26", "length_ang": 1.234, "bond_order": 0.42}]}], "net_reaction": {"about": "That bond's reaction with the neutral reagent, between separate molecules in the continuum with no explicit water, each at 1 mol/L but for water, which is pure. Against eight measured equilibria, ωB97M-V's net reactions are 28 kJ/mol (109%) too favourable for the four in which HF replaces a borate's OH, and 6 (47%) off on average for the rest.", "smiles": "N[Si](N)(N)N([SiH3])[SiH3] + OO >> N[Si](N)(N)OO + [SiH3]N[SiH3]", "free_energy_at_25_C_kJ_per_mol": {"ωB97M-V": -25.9, "PBE0-D3(BJ)": -21.2, "r²SCAN-D4": -32.1, "LC-ωPBE-D3(BJ)": -17.4, "CCSD(T)": -25.8, "ωB97M-V in C-PCM": -28.6}, "energy_without_thermal_terms_by_ωB97M-V_kJ_per_mol": -9.5}, "other_saddles_or_held_points": {"about": "These are the structures' own B3LYP-D4 energies, with no thermal terms, above the reactants' complex. None is on the paths above.", "list": [{"between": ["intermediate 2", "an adduct"], "is_a_saddle": true, "energy_kJ_per_mol": 6.0, "changing_bonds_ang": ["O–H 1.23", "O–H 1.19"]}, {"between": ["intermediate 3", "an adduct"], "is_a_saddle": true, "energy_kJ_per_mol": 14.2, "changing_bonds_ang": ["N–H 1.29", "O–H 1.22"]}, {"between": ["an adduct", "an adduct"], "is_a_saddle": true, "energy_kJ_per_mol": 28.1, "changing_bonds_ang": ["N–H 1.32", "O–H 1.20"]}, {"between": ["intermediate 2", "a side reaction's product"], "is_a_saddle": true, "energy_kJ_per_mol": 37.5, "changing_bonds_ang": ["Si–O 2.32", "N–Si 2.87", "O–H 1.05", "O–H 1.46"]}, {"between": ["an adduct", "an adduct"], "is_a_saddle": true, "energy_kJ_per_mol": 38.1, "changing_bonds_ang": ["Si–O 2.29"]}, {"between": ["an adduct", "a side reaction's product"], "is_a_saddle": true, "energy_kJ_per_mol": 38.9, "changing_bonds_ang": ["Si–O 2.40", "N–Si 2.93", "O–H 1.06", "O–H 1.45"]}, {"between": ["an adduct", "an adduct"], "is_a_saddle": true, "energy_kJ_per_mol": 41.8, "changing_bonds_ang": ["Si–O 2.16"]}, {"between": ["an adduct", "a side reaction's product"], "is_a_saddle": true, "energy_kJ_per_mol": 52.2, "changing_bonds_ang": ["Si–O 2.42", "N–Si 2.94"]}, {"between": ["the reactants' complex", "a side reaction's product"], "is_a_saddle": true, "energy_kJ_per_mol": 52.4, "changing_bonds_ang": ["N–Si 2.85", "Si–O 2.09", "O–H 1.27", "O–H 1.16"]}, {"between": ["the products' complex", "a side reaction's product"], "is_a_saddle": true, "energy_kJ_per_mol": 56.0, "changing_bonds_ang": ["Si–N 2.54", "Si–O 2.88"]}, {"between": ["an adduct", "an adduct"], "is_a_saddle": true, "energy_kJ_per_mol": 56.9, "changing_bonds_ang": ["Si–O 2.37"]}, {"between": ["intermediate 3", "a side reaction's product"], "is_a_saddle": true, "energy_kJ_per_mol": 65.4, "changing_bonds_ang": ["Si–O 2.51", "N–Si 2.85"]}, {"between": ["the products' complex", "an adduct"], "is_a_saddle": true, "energy_kJ_per_mol": 66.6, "changing_bonds_ang": ["Si–N 2.84"]}, {"between": ["an adduct", "an adduct"], "is_a_saddle": true, "energy_kJ_per_mol": 69.0, "changing_bonds_ang": ["Si–O 2.54", "O–H 1.06", "O–H 1.43"]}, {"between": ["the reactants' complex", "an adduct"], "is_a_saddle": true, "energy_kJ_per_mol": 78.3, "changing_bonds_ang": ["Si–O 2.28", "O–H 1.08", "O–H 1.41"]}]}, "starts_in_the_search": 8572, "series": ["Si–N(SiH₃)₂, with NH₂ or OH on the centre, in which what changes is the number of OH groups on the centre", "Si–N(SiH₃)₂, with NH₂ or F on the centre, in which what changes is the number of F groups on the centre", "Si(NH₂)₃ bound to N, in which what changes is the group that leaves", "Si(NH₂)₃ bound to SiH₃ through a bridge, in which what changes is the bridge", "Si(NH₂)₃–N(SiH₃)₂ with each etchant"], "structures_ang": {"the separate cluster": ["N 1.807 -1.118 0.863", "Si 0.476 -0.040 0.820", "N 1.180 1.517 1.002", "N -0.638 -0.689 1.956", "N -0.447 0.081 -0.665", "Si -1.771 -1.019 -0.920", "Si 0.114 1.170 -1.901", "H 1.645 -2.122 0.871", "H 2.655 -0.896 0.346", "H 0.599 2.352 0.958", "H 1.931 1.647 1.678", "H -1.552 -0.261 2.090", "H -0.289 -1.055 2.839", "H -2.937 -0.713 -0.053", "H -2.219 -0.906 -2.331", "H -1.373 -2.428 -0.673", "H -0.627 0.890 -3.157", "H -0.118 2.595 -1.552", "H 1.563 0.993 -2.170"], "the reactants' complex": ["N -0.525 0.444 0.844", "Si 0.757 -0.419 0.098", "N 0.408 -0.366 -1.595", "N 2.317 0.311 0.234", "N 0.755 -2.005 0.829", "Si -0.770 -2.802 1.105", "Si 2.276 -2.757 1.221", "O -0.562 2.249 -2.237", "O -0.740 2.906 -0.935", "O -3.290 2.795 -0.674", "O 1.781 3.175 -0.188", "O -3.234 0.062 -0.157", "H -0.669 1.391 0.468", "H -0.592 0.443 1.861", "H 1.183 -0.555 -2.232", "H -0.401 -0.907 -1.905", "H 2.749 0.379 1.155", "H 3.031 0.077 -0.456", "H -1.681 -2.556 -0.038", "H -0.546 -4.262 1.238", "H -1.441 -2.324 2.341", "H 3.000 -2.026 2.291", "H 2.008 -4.135 1.699", "H 3.170 -2.828 0.037", "H -0.215 1.350 -1.997", "H -3.667 3.073 -1.521", "H -2.270 2.873 -0.788", "H 0.813 3.121 -0.460", "H 2.029 2.234 -0.051", "H -2.315 0.044 0.196", "H -3.361 1.014 -0.382"], "saddle 1": ["N 0.613 0.590 -1.073", "Si -0.475 -0.030 0.132", "N -0.104 -1.500 0.944", "N -1.285 1.185 1.107", "N -1.773 -0.663 -0.951", "Si -1.560 -2.205 -1.704", "Si -3.118 0.356 -1.310", "O 1.358 0.714 1.414", "O 0.829 0.926 2.755", "O 2.119 3.120 0.746", "O 2.805 -1.239 -1.293", "O 3.306 -1.002 1.480", "H 1.216 1.372 -0.831", "H 0.203 0.739 -1.994", "H -0.852 -2.167 1.118", "H 0.579 -1.511 1.692", "H -1.236 2.151 0.784", "H -2.236 0.986 1.416", "H -0.172 -2.393 -2.197", "H -2.479 -2.328 -2.867", "H -1.863 -3.346 -0.796", "H -2.692 1.723 -1.717", "H -4.049 0.521 -0.160", "H -3.904 -0.229 -2.428", "H -0.116 1.116 2.495", "H 1.817 2.191 1.012", "H 1.301 3.629 0.653", "H 2.009 -0.649 -1.282", "H 3.090 -1.234 -0.352", "H 4.111 -0.511 1.697", "H 2.557 -0.315 1.513"], "intermediate 1": ["N -1.212 -0.607 -1.106", "Si -0.003 0.206 -0.099", "N -0.091 0.341 1.651", "N 0.995 -1.340 0.022", "N 1.197 1.216 -0.976", "Si 2.889 0.999 -0.726", "Si 0.609 2.351 -2.135", "O -1.028 2.748 0.681", "O -1.252 1.643 -0.233", "O -2.547 -0.681 2.580", "O -2.720 -2.438 0.369", "O -0.252 -3.444 1.204", "H -0.830 -1.304 -1.745", "H -1.850 -0.011 -1.629", "H 0.630 -0.136 2.188", "H -0.213 1.286 2.010", "H 1.308 -1.713 -0.876", "H 1.828 -1.280 0.610", "H 3.490 -0.111 -1.519", "H 3.614 2.241 -1.108", "H 3.191 0.727 0.703", "H 0.110 3.636 -1.559", "H 1.748 2.742 -3.015", "H -0.443 1.802 -3.024", "H -0.565 3.398 0.119", "H -2.766 -1.326 1.873", "H -1.671 -0.318 2.271", "H -1.955 -2.953 0.712", "H -2.256 -1.737 -0.176", "H 0.207 -2.638 0.774", "H -0.162 -3.301 2.158"], "saddle 2": ["N -2.566 -0.377 -0.543", "Si -1.004 0.438 -0.339", "N -0.752 0.200 1.369", "N -0.149 -0.553 -1.474", "N 1.137 1.628 -0.296", "Si 2.246 1.236 0.936", "Si 1.695 2.131 -1.829", "O -0.911 3.118 0.017", "O -1.583 2.022 -0.666", "O 0.690 -1.978 2.380", "O -2.304 -3.065 0.278", "O 0.548 -3.036 -0.196", "H -2.866 -0.521 -1.508", "H -3.346 0.062 -0.052", "H -1.616 -0.061 1.849", "H -0.344 0.979 1.882", "H -0.707 -1.012 -2.194", "H 0.758 -0.292 -1.844", "H 2.632 -0.205 0.979", "H 3.534 1.987 0.807", "H 1.709 1.563 2.289", "H 0.600 2.752 -2.623", "H 2.805 3.129 -1.756", "H 2.227 1.014 -2.676", "H 0.047 2.735 0.024", "H 0.039 -2.437 2.933", "H 0.197 -1.191 2.010", "H -2.433 -2.111 0.020", "H -1.347 -3.208 0.125", "H 0.359 -2.172 -0.642", "H 0.706 -2.774 0.739"], "the products' complex": ["N 0.274 2.557 1.835", "Si -0.748 1.614 0.307", "N -0.909 0.272 1.394", "N -1.841 2.971 0.327", "N 1.105 -1.735 -0.102", "Si 1.699 -2.780 -1.328", "Si 1.615 -1.522 1.527", "O -1.658 0.892 -1.010", "O -1.121 -0.407 -1.442", "O -2.577 -2.153 -0.217", "O 0.560 0.558 -3.098", "O 0.731 1.766 -0.499", "H -0.296 2.735 2.666", "H 1.071 1.988 2.132", "H -1.580 -0.457 1.172", "H -0.784 0.360 2.397", "H -2.027 -1.461 -0.726", "H -1.563 3.876 0.695", "H 0.646 -3.701 -1.841", "H 2.206 -2.029 -2.512", "H 2.812 -3.596 -0.783", "H 2.042 -0.139 1.861", "H 0.631 -1.965 2.549", "H 2.814 -2.393 1.693", "H -0.124 0.076 -2.499", "H 0.656 3.458 1.536", "H -3.477 -2.066 -0.562", "H -2.480 3.088 -0.454", "H 1.291 -0.069 -3.203", "H 0.727 1.407 -1.409", "H 0.307 -1.146 -0.406"], "intermediate 2": ["N 1.152 1.375 -0.780", "Si -0.208 0.127 -0.058", "N -1.445 1.178 -0.684", "N -1.745 -1.079 0.595", "N 0.282 0.415 1.626", "Si -0.431 1.738 2.476", "Si 1.461 -0.653 2.299", "O 1.328 0.582 -3.450", "O 1.723 -0.791 -3.079", "O -1.271 0.492 -3.584", "O 0.250 -3.650 -0.235", "O 0.481 -1.126 -0.779", "H 1.230 1.241 -1.823", "H 2.070 1.146 -0.392", "H -2.418 1.090 -0.404", "H -1.239 2.146 -0.919", "H -2.414 -0.627 1.227", "H -1.363 -1.883 1.097", "H -0.187 3.034 1.789", "H 0.145 1.821 3.842", "H -1.906 1.586 2.604", "H 2.735 -0.634 1.532", "H 1.757 -0.241 3.694", "H 0.988 -2.064 2.328", "H 0.325 -2.655 -0.429", "H 0.999 2.369 -0.588", "H -1.483 0.669 -2.643", "H -2.283 -1.460 -0.188", "H 0.464 -3.728 0.706", "H 1.253 -0.932 -2.197", "H -0.251 0.514 -3.583"], "intermediate 3": ["N -0.915 -1.215 1.092", "Si -0.467 -0.439 -0.421", "N -1.472 -0.333 -1.817", "N -1.782 1.147 0.344", "N 0.593 -1.786 -1.051", "Si 2.288 -1.482 -1.099", "Si -0.092 -3.241 -1.659", "O 0.476 0.285 3.050", "O 1.294 1.193 2.233", "O 0.470 3.381 -0.664", "O 0.073 3.455 2.123", "O 0.773 0.664 -0.223", "H -1.851 -1.073 1.467", "H -0.678 -2.202 1.170", "H -1.177 -0.740 -2.699", "H -2.222 0.338 -1.946", "H -1.493 1.443 1.279", "H -1.723 1.979 -0.248", "H 2.897 -1.197 0.227", "H 2.704 -0.404 -2.036", "H 2.952 -2.723 -1.600", "H 0.852 -4.384 -1.528", "H -0.465 -3.167 -3.103", "H -1.335 -3.590 -0.921", "H 0.587 4.087 2.647", "H 0.010 -0.282 2.373", "H 0.589 2.403 -0.668", "H -2.770 0.890 0.404", "H 0.561 2.556 2.224", "H 0.322 3.564 0.291", "H 1.002 0.871 0.758"], "saddle 3": ["N -1.354 1.126 0.975", "Si -0.003 0.340 0.112", "N -0.637 0.564 -1.474", "N -0.060 -1.188 0.959", "N 1.413 1.315 0.499", "Si 2.988 0.639 0.761", "Si 1.202 3.019 0.730", "O -0.524 -2.757 -2.607", "O 0.739 -3.056 -1.925", "O -3.638 -0.315 0.275", "O -2.076 -2.604 -0.324", "O 1.579 -0.924 -1.083", "H -1.258 1.193 1.989", "H -1.639 2.044 0.635", "H -1.637 0.721 -1.568", "H -0.279 0.035 -2.261", "H 0.787 -1.752 0.956", "H -0.409 -1.127 1.915", "H 3.691 1.553 1.711", "H 2.950 -0.691 1.411", "H 3.853 0.581 -0.445", "H 2.488 3.715 0.462", "H 0.185 3.561 -0.205", "H 0.782 3.383 2.111", "H 1.178 -1.898 -1.490", "H -2.833 0.198 0.590", "H -4.171 -0.458 1.071", "H -1.312 -2.172 0.159", "H -2.771 -1.916 -0.240", "H 1.928 -0.440 -1.845", "H -1.164 -2.690 -1.855"], "saddle 4": ["N -1.294 0.979 0.829", "Si 0.197 0.163 -0.072", "N -0.593 0.531 -1.577", "N -0.026 -1.264 0.953", "N 1.423 1.332 0.519", "Si 3.033 0.747 0.761", "Si 1.065 2.989 0.828", "O -0.686 -2.801 -2.524", "O 0.573 -3.110 -1.884", "O -3.410 -0.259 0.230", "O -2.128 -2.566 -0.283", "O 1.465 -0.802 -0.959", "H -1.183 1.030 1.844", "H -1.497 1.933 0.523", "H -1.543 0.885 -1.625", "H -0.334 0.061 -2.438", "H 0.776 -1.886 1.030", "H -0.410 -1.112 1.884", "H 3.731 1.707 1.666", "H 3.076 -0.573 1.437", "H 3.867 0.673 -0.469", "H 2.302 3.805 0.716", "H 0.084 3.522 -0.154", "H 0.499 3.243 2.183", "H 0.904 -2.212 -1.558", "H -2.383 0.336 0.568", "H -3.974 -0.305 1.016", "H -1.318 -2.218 0.195", "H -2.737 -1.781 -0.174", "H 1.832 -0.330 -1.719", "H -1.312 -2.713 -1.743"]}, "run_times": ["search by a learned potential (OrbMol-v2) plus a model of solvation (31 atoms): 783 s on 32 vCPUs (AMD EPYC).", "convergence of saddles, with the descents to their ends, by B3LYP-D4 in C-PCM water, in PySCF, 25 runs (31 atoms): 83 to 2,036 s each on 16 vCPUs (AMD EPYC, Intel Xeon).", "relaxation of the lowest candidates by B3LYP-D4 in C-PCM water, in PySCF, 5 runs (31 atoms): 202 to 940 s each on 16 vCPUs (AMD EPYC, Intel Xeon).", "vibrations by B3LYP-D4 in C-PCM water, in PySCF, 9 runs (31 atoms): 560 to 1,072 s each on 32 vCPUs (AMD EPYC, Intel Xeon).", "def2-TZVPD single points in PySCF, in four functionals in SMD water, and in ωB97M-V also in C-PCM and a vacuum, 12 runs (31 atoms): 577 to 1,179 s each on 8 vCPUs (AMD EPYC, Intel Xeon).", "search by a learned potential (OrbMol-v2) plus a model of solvation, 4 runs (12 to 19 atoms): 116 to 350 s each on 16 vCPUs (AMD EPYC).", "relaxation of the lowest candidates by B3LYP-D4 in C-PCM water, in PySCF (19 atoms): 196 s on 8 vCPUs (AMD EPYC).", "vibrations by B3LYP-D4 in C-PCM water, in PySCF (19 atoms): 234 s on 16 vCPUs (AMD EPYC).", "relaxation of the lowest candidates by B3LYP-D4 in C-PCM water, in PySCF, 5 runs (4 to 13 atoms): 19 to 180 s each on 4 vCPUs (AMD EPYC).", "vibrations by B3LYP-D4 in C-PCM water, in PySCF, 5 runs (4 to 13 atoms): 13 to 307 s each on 4 vCPUs (AMD EPYC).", "search by a learned potential (OrbMol-v2) plus a model of solvation, with no result as it stopped with an error: 42 s on 16 vCPUs (Intel Xeon).", "def2-TZVPD single points in PySCF, in four functionals in SMD water, and in ωB97M-V also in C-PCM and a vacuum, 6 runs (4 to 19 atoms): 22 to 182 s each on 4 vCPUs (AMD EPYC, Intel Xeon).", "search by a learned potential (OrbMol-v2) plus a model of solvation, 2 runs (4 to 10 atoms): 60 to 133 s each on 4 vCPUs (AMD EPYC)."]}